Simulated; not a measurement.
{"formula": "Cr2CoNi", "space_group": "Pmmm", "property": "electric field gradients and quadrupole couplings", "method": {"name": "r²SCAN", "program": "our DFT code", "known_error": "In our tests on 74 crystals, none a known magnet or with a U, 83 quadrupole couplings lay typically 10% from the measured ones, but small ones can be far off, and in four salts with nearly degenerate d orbitals Fe's Mössbauer splittings were mostly 1.6 to 3 times too large."}, "notes": ["The gradients are for atoms at rest. Vzz is the tensor's principal value of largest size. A coupling is the size of eQVzz/h, for the isotope's tabulated quadrupole moment Q (Stone, IAEA, INDC(NDS)-0833, 2021).", "The gradient at Ni is less sure than the known error says. In our repeats of gradients over 0.3 × 10²¹ V/m² that passed our other checks, our DFT code's and VASP's sizes differed by over a quarter at 17 of 48 sites of Ni and 12 of 44 of Ir, against 4% of all others.", "The gradients are those of the magnetic state, whose order, uneven filling of the orbitals or slight distortion can give a site a gradient or an asymmetry that the structure's symmetry forbids. Where it makes a site's atoms differ, the largest is given. An NQR line leaves out the hyperfine field of that order, which would split it.", "The remaining notes are on the crystal's structure and ground state.", "r²SCAN puts the magnetic metals Cr, Fe and Co too low in energy beside many of their compounds, so one that has been made can seem unstable, most of all where that element is among its competing phases.", "r²SCAN can give a metal moments that are too large, or that the real one lacks, and can choose the wrong order."], "caution": "Some of these results are doubtful; see the notes after them.", "values": {"sites": {"Cr": {"Vzz_1e21_V_per_m2": -1.4, "asymmetry": 0.08, "isotope": "53Cr", "quadrupole_coupling_size_MHz": 5.07, "highest_NQR_line_MHz": 2.54}, "Co": {"Vzz_1e21_V_per_m2": 1.46, "asymmetry": 0.24, "Vzz_axis": "along c (towards a neighbouring Ni)", "isotope": "59Co", "quadrupole_coupling_size_MHz": 14.8, "highest_NQR_line_MHz": 3.16}, "Ni": {"Vzz_1e21_V_per_m2": -0.37, "asymmetry": 0.66, "isotope": "61Ni", "quadrupole_coupling_size_MHz": 1.43, "highest_NQR_line_MHz": 0.765}}}, "structure": {"cell": {"a": 2.499, "b": 3.66, "c": 5.006}, "sites": [["Cr", "2q", 0, 0, 0.2465], ["Co", "1f", 0.5, 0.5, 0], ["Ni", "1h", 0.5, 0.5, 0.5]], "relaxed_in": "r²SCAN", "starting_structure": "a calculated one from the Alexandria database"}, "ground_state": {"method": "r²SCAN", "program": "our DFT code", "energy_above_hull_meV_per_atom": 142, "magnetic_order": "antiferromagnetic"}, "notes_on_the_results": {"notes": ["By Löwdin's projections, Co's d orbitals hold 7.85 electrons, and dxy + dx²−y² − (dxz + dyz)/2 − dz² is +0.02, with z along the axis of Vzz. These counts move charge from anions to cations, so they compare only between sites with like neighbours, and to about 0.03 electron. A positive imbalance makes Vzz more positive, but uneven p orbitals, which aren't counted, often outweigh it.", "At Cr and Ni, a coarser mesh of k-points may change the gradient by up to a quarter, or by 0.04 × 10²¹ V/m² where it is small."]}, "run_times": {"this_property": ["Our DFT code, r²SCAN single point with electric field gradients, 2 runs (8 atoms, spin-polarised): 90 s (1,944 k-points) and 1.8 min (4,224 k-points) on 16 vCPUs (Intel Xeon).", "Our DFT code, r²SCAN single point (8 atoms, 882 k-points, spin-polarised): 31 s on 16 vCPUs (Intel Xeon).", "Together these used 61 vCPU-minutes."]}}